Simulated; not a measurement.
{"formula": "MgMnZrS4", "space_group": "Imma", "property": "band gap", "method": {"name": "HSE06, without phonons or spin–orbit coupling", "program": "dft", "known_error": "In our tests on eight chalcogenides of divalent manganese, HSE06 missed the measured gap by 0.3 eV on average, and was about 1 eV too narrow in the one oxide."}, "notes": ["Whether the gap is direct is judged in the zone of the magnetic cell, which is twice as large as the crystal's primitive cell and folds its bands.", "HSE06 can hold up moments and open a false gap in a compound that is really a metal, as many with one d electron or a mixed valence are.", "The remaining notes are on the crystal's structure and ground state.", "r²SCAN can choose the wrong magnetic order, or give one to a crystal that really has none."], "caution": "The crystal's structure or ground state is in some doubt; see the notes after the results.", "structure": {"cell": {"a": 7.448, "b": 7.539, "c": 10.75}, "sites": [["Mg", "4e", 0, 0.25, 0.6403], ["Mn", "4c", 0.25, 0.25, 0.25], ["Zr", "4a", 0, 0, 0], ["S", "8h", 0, 0.0202, 0.2374], ["S", "8i", 0.2377, 0.25, 0.0019]], "relaxed_in": "r²SCAN", "starting_structure": "a calculated one from the Alexandria database"}, "values": {"band_gap_eV": 1.03, "gap_type": "direct", "least_direct_gap_eV": 1.03}, "ground_state": {"method": "r²SCAN", "program": "dft", "energy_above_hull_meV_per_atom": 45, "band_gap_eV": 0.28, "magnetic_order": "antiferromagnetic"}, "notes_on_the_results": {"notes": ["The remaining notes are on the crystal's structure and ground state.", "Calculated moments can open a gap as narrow as this crystal's in one that is really a metal, as r²SCAN's do in TaSe₂, though a real gap may also be wider."]}, "run_times": {"this_property": ["HSE06 single point with band energies (28 atoms, 18 k-points, bands at 4 k-points, spin-polarised): 52 s on 32 vCPUs (AMD EPYC)."]}}